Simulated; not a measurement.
{"formula": "TiPdIn", "space_group": "Cmcm", "property": "Bader charges", "method": {"name": "r²SCAN, with Bader's analysis of the density", "program": "our DFT code", "known_error": "In our tests on over 100 crystals, our DFT code's and VASP's mean charges of an element differed by 0.01 e in the median, and by about 0.3 e at most, in perchlorates, where our DFT code's match a calculation with all the electrons."}, "notes": ["A Bader charge is not an oxidation state: in a salt it's usually smaller, and in an alloy it also counts how the atoms share the space.", "Our own script averages the atoms' charges, and gives any maximum of the density on a bond between two like atoms of a non-metal or metalloid to those atoms.", "Electrons between the atoms, as in an electride, count as an atom's unless the density has a maximum there.", "The remaining notes are on the crystal's structure and ground state.", "r²SCAN can give a metal moments that are too large, or that the real one lacks, and can choose the wrong order."], "caution": "The crystal's structure or ground state is in some doubt; see the notes after the results.", "values": {"mean_charges_e": {"Ti": 1.14, "Pd": -0.93, "In": -0.21}, "mean_basin_volumes_Å3": {"Ti": 12.4, "Pd": 19.6, "In": 20.3}}, "structure": {"cell": {"a": 4.36, "b": 11.1, "c": 4.321}, "sites": [["Ti", "4c", 0, 0.0921, 0.25], ["Pd", "4c", 0, 0.7561, 0.25], ["In", "4c", 0, 0.406, 0.25]], "relaxed_in": "r²SCAN", "starting_structure": "a calculated one from the Alexandria database"}, "ground_state": {"method": "r²SCAN", "program": "our DFT code", "energy_above_hull_meV_per_atom": 22, "magnetic_order": "antiferromagnetic", "kind_of_order_is_decided_in_this_method": false}, "notes_on_the_results": {"notes": ["The remaining notes are on the crystal's structure and ground state.", "Another structure of this formula, one built by analogy with a form of TiPdGa, in space group P6_3/mmc, lies 12 meV per atom below the crystal.", "The magnetic order is undecided, since the lowest states are too close to rank with confidence."]}, "run_times": {"this_property": ["Our DFT code, r²SCAN single point with Bader charges (12 atoms, 432 k-points, spin-polarised): 1.7 min on 16 vCPUs (Intel Xeon)."]}}